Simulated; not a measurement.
{"formula": "Ca2Pd4AgSb3", "space_group": "P-4m2", "property": "optical response and colour of a metal", "method": {"name": "r²SCAN", "program": "dft", "known_error": "In our tests on 21 metals, its reflectance near 633 nm missed the measured one by 4 percentage points in the median, but by 19 to 28 in copper, TiN and AuAl₂, and in an earlier test by 38 in VN."}, "notes": ["The spectrum is that of independent particles, without local fields or spin–orbit coupling. The free electrons' damping isn't calculated, but taken as 0.1 eV. The transitions between bands are smeared by 0.1 eV, and their lifetimes, which would smooth peaks and dips, are left out.", "A reflectance is a flat surface's at normal incidence, and the colour is that of its mirror reflection in daylight. They and ε are means over polarisations. The film is free-standing and has that mean ε, and the sunlight is AM1.5G. The sphere is far smaller than the wavelength, and a value for a range is a mean over photon energy.", "The lowest plasmon is taken as the first energy at which ε₁ rises through zero with an ε₂ under 2, or under 5 if that zero is sharp. The strongest peak of energy loss can lie far higher. Over 8 eV ε₁ often grazes zero, so the plasmon can be many eV wide, and another zero could have counted. Its energy hasn't been tested against measurement."], "values": {"unscreened_plasma_energy_of_free_electrons_eV": 4.18, "least_unscreened_plasma_energy_over_polarisations_eV": 3.35, "polarisation_of_plasmon_and_onset": "across c", "lowest_plasmon_eV": 12.37, "interband_onset_eV": null, "reflectance_percent": {"450 nm": 38, "550 nm": 48, "633 nm": 55, "650 nm": 56}, "permittivity_at_633_nm": {"ε1": -5.3, "ε2": 9.5}, "interband_ε2": {"0.5 eV": 56, "0.75 eV": 29, "1 eV": 22, "1.25 eV": 18, "1.5 eV": 16, "2 eV": 8.8, "3 eV": 8.2, "5 eV": 6.1}, "plasmonic_quality_−ε1/ε2_at_633_nm": 0.56, "colour_CIELAB": {"L*": 75, "a*": 2, "b*": 11, "C*": 11}, "sunlight_absorbed_by_an_opaque_piece_percent": 43, "daylight_through_a_10_nm_film_percent": 47, "width_of_hyperbolic_range_eV": 0.0, "absorption_of_a_small_sphere_in_water_um2_per_um3": {"400 to 700 nm": 27, "700 to 1350 nm": 8.4}, "mean_interband_ε2_from_800_to_2500_nm": 25}, "structure": {"cell": {"a": 4.48, "c": 10.876}, "sites": [["Ca", "2g", 0, 0.5, 0.2492], ["Pd", "1a", 0, 0, 0], ["Pd", "1b", 0.5, 0.5, 0], ["Pd", "2g", 0, 0.5, 0.6339], ["Ag", "1c", 0.5, 0.5, 0.5], ["Sb", "1d", 0, 0, 0.5], ["Sb", "2g", 0, 0.5, 0.8675]], "relaxed_in": "r²SCAN", "starting_structure": "a calculated one from the Alexandria database"}, "ground_state": {"method": "r²SCAN", "program": "dft", "energy_above_hull_meV_per_atom": 43, "magnetic_order": "none"}, "notes_on_the_results": {"notes": ["The free electrons' plasma energy is 4.18 eV (4.5 across c and 3.4 along c). The plasmon is given for light polarised across c, where the crystal conducts best. That polarisation's ε₁ first rises through zero at 2.09 eV, but with an ε₂ of 9.2 that is too damped to count as a plasmon. The lowest zero that is sharp, or has little loss, is the plasmon at 12.37 eV.", "For light polarised across c, the ε₂ of the transitions between bands is already over 1 at 0.3 eV, the lowest energy that is looked at, so no onset is given. A clear window, in which it stays under 1 just above the plasmon, is looked for only where the plasmon lies under 5 eV.", "At 633 nm, by axis, ε is −1.2 + 9.6i across c and −14 + 9.3i along c. Depending on the polarisation, it reflects 44% across c and 76% along c, a contrast of 31 points by the unrounded values.", "The absorption of a small sphere of it in water has no strong, clear peak between 0.5 and 5 eV, but rises to 61 μm² per μm³ by 5 eV. The sphere's plasmon needs ε₁ near −3.5 and a small ε₂.", "From 4.90 eV to 5.88 eV, ε₁ is negative for one polarisation and positive for another, and that is the widest of several such stretches. But to count as hyperbolic it has to be larger in size than ε₂ in both, and no such range is 0.05 eV wide. Within that stretch it comes nearest at 5.39 eV, where ε is 0.69 + 5.6i across c and −0.63 + 5.3i along c."]}, "run_times": {"this_property": ["r²SCAN single point with independent-particle optics (10 atoms, 294 k-points, 147-point k-mesh for the optics, 173 bands, k·p interpolation between the k-points): 3.3 min on 4 vCPUs (Intel Xeon)."]}}